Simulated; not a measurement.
{"formula": "Ba8As5F", "space_group": "I-4", "property": "large polarons", "method": {"name": "r²SCAN+rVV10, by Fröhlich's model and Feynman's solution of it, from the band masses, the Born charges and the vibrations at Γ, with the response to a field in r²SCAN", "program": "dft", "known_error": "In our tests on six simple semiconductors and halides, the electrons' coupling lay within 20% of the value that follows from measurements in five (listed by Devreese, arXiv:cond-mat/0004497) and was half of it in CuCl (whose measured phonon we took from memory), and holes, edges of d or f bands and compounds of Pb, Bi or Po weren't tested."}, "notes": ["Spin–orbit coupling is left out. Where an edge is made of the levels of As, other than s levels, it can change that carrier's mass severalfold, and the other values change with the mass.", "Masses are in electron masses, at the polar phonons' energy from each band edge, and α is the Fröhlich coupling. The model leaves out short-range forces, which can trap a carrier whatever its α.", "Here k is in the reciprocal vectors of the cell that is given.", "The remaining notes are on the crystal's structure and ground state.", "The gap in r²SCAN+rVV10 is typically 20 to 30% too narrow, by our tests."], "caution": "Some of these results are doubtful; see the notes after them.", "structure": {"cell": {"a": 9.773, "c": 9.941}, "sites": [["Ba", "8g", 0.0672, 0.1889, 0.3039], ["Ba", "8g", 0.0714, 0.3142, 0.9306], ["As", "2a", 0, 0, 0], ["As", "8g", 0.1263, 0.2475, 0.621], ["F", "2c", 0, 0.5, 0.25]], "relaxed_in": "r²SCAN+rVV10", "starting_structure": "a calculated one from the Alexandria database"}, "values": {"electron_frohlich_coupling": null, "electron_polaron_binding_meV": null, "electron_polaron_mass_m_e": null, "hole_frohlich_coupling": null, "hole_polaron_binding_meV": null, "hole_polaron_mass_m_e": null, "mean_longitudinal_polar_phonon_meV": null}, "ground_state": {"method": "r²SCAN+rVV10", "program": "dft", "energy_above_hull_meV_per_atom": 36, "magnetic_order": "none"}, "notes_on_the_results": {"notes": ["A vibration at Γ is imaginary, at 76i cm⁻¹, so the crystal would distort. That vibration's kinetic energy is 62% F and 35% Ba.", "ε∞ is 8.03. What follows is for the undistorted crystal, and leaves out any vibration that stays imaginary with the long wave's own field. By the others, 1/ε∞ − 1/ε₀, as a mean over directions, is 0.0813. The longitudinal polar modes that screen most lie between 14 and 22 meV. Of all this, only ε∞ counts as a value.", "Electrons, at Γ: the conductivity mass is 0.43, and α uses ⟨√m⟩² = 0.48. Summed over the polar modes, α is 1.52, and with a mean phonon of 19 meV the length √(ħ/2mω) is 20.3 Å. The polaron is bound by 29.8 meV, and its mass is 0.59. With the band's anisotropy, the coupling is taken to add to the polaron's mass as α = 1.76 would in a round band. By direction and band, the masses run from about 0.22 to 0.79 or more, so one mass stands for them only roughly. None of these numbers for the electrons counts as a value, since the crystal would distort.", "Holes, at a point near k = (0.11, 0, 0): the conductivity mass is 0.73, and α uses ⟨√m⟩² = 0.97. Summed over the polar modes, α is 2.15, and with a mean phonon of 19 meV the length √(ħ/2mω) is 14.3 Å. The polaron is bound by 42.6 meV, and its mass is 1.5. With the band's anisotropy, the coupling is taken to add to the polaron's mass as α = 3.25 would in a round band. By direction and band, the masses run from about 0.28 to 3.6 or more, so one mass stands for them only roughly. None of these numbers for the holes counts as a value, since the crystal would distort.", "With so narrow a calculated gap, ε∞ and a light band's mass can be far off, and the polarons' values with them."]}, "run_times": {"this_property": ["r²SCAN+rVV10 finite-difference Γ-point phonons with their ground state (14 atoms, 4×4×4 k-mesh): 5.5 min on 16 vCPUs (Intel Xeon).", "r²SCAN DFPT permittivity and Born charges with their ground state (14 atoms, 4×4×4 k-mesh, further k-points of its own for the field's response): 68 s on 16 vCPUs (Intel Xeon).", "r²SCAN+rVV10 single point with band energies, 2 runs (14 atoms, 3×3×3 k-mesh): 28 s (bands at 49 k-points) and 79 s (bands at 197 k-points) on 16 vCPUs (Intel Xeon).", "r²SCAN+rVV10 single point with band energies (14 atoms, 3×3×3 k-mesh, bands at 1 k-point): 14 s on 4 vCPUs (Intel Xeon).", "Together these used 2.3 vCPU-hours."]}}